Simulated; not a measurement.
{"formula": "SrCr2SnO6", "space_group": "R3", "property": "lattice thermal conductivity", "of": {"temperature_K": 600}, "method": {"name": "the phonons' Boltzmann equation with three-phonon, four-phonon and isotope scattering but none by spins, and wave-like tunnelling between branches, on forces from r²SCAN+U", "program": "The DFT code, phono3py 4.13 and FourPhonon 1.3, with our own scripts for the force constants", "known_error": "In our test of r²SCAN near 300 K on 44 crystals that are bonded in three dimensions, it lay typically 13% above single crystals' measured values and 50% above polycrystals', and one in ten was off by a factor of 2. None of those was a metal or a magnet, or held hydrogen."}, "notes": ["The crystal is taken as perfectly ordered, and any mixing of its elements on one kind of site, as in a solid solution, would usually lower the conductivity, and greatly if their masses differ widely.", "The conductivity is a mean over directions, for the perfect lattice as it is at 0 K, whether or not that survives to this temperature.", "The force constants were fitted to the forces in 70 randomly displaced supercells, with Born charges found by perturbation theory with PBEsol+U, on the crystal as relaxed in that, with a U of 2.8 eV on Cr.", "The forces are those of the antiferromagnetic state that was calculated, at 0 K. Heat that the spins carry is left out, and so is their scattering of phonons. That scattering would lower the lattice's part, above all where the spins are disordered. In our test at 300 K, MnF₂, MnO and MnTe, and NiO and Fe₂O₃ with a U, came out at 0.7 to 1.4 times their measured conductivities, but Cr₂O₃ at 3.4 times.", "The strongest bonds set the cubic forces' share, which says little of a loosely held atom.", "The carriers' medians are weighted by the heat that each mode carries, and that of the free path needn't be the product of the other two. These medians follow whichever modes still carry the heat, so more scattering can raise them.", "Branches are counted from the lowest at each wavevector.", "The phonons' mesh has 1,089 wavevectors, and a listed mode's share of the heat is that of all its equivalent wavevectors together. The modes nearest Γ also stand for the longer waves that the mesh misses, so their shares, and those of the lowest frequencies, depend on the mesh.", "Tunnelling between branches is in the conductivity, and is left out of the shares of the heat and of the medians.", "The heat capacity and the diffusivity too are the vibrations' alone.", "Wavevectors q are in the reciprocal axes of the conventional cell.", "The values leave out spin–orbit coupling.", "The remaining notes are on the crystal's structure and ground state.", "In our tests on oxides, the gap in r²SCAN with a U missed measured ones by 0.5 eV on average, and was about as often too wide as too narrow.", "r²SCAN+U can choose the wrong magnetic order, or give one to a crystal that really has none."], "values": {"conductivity_W_per_m_K": 4.9, "conductivity_by_axis_W_per_m_K": {"a": 5.0, "b": 5.0, "c": 4.7}, "isotopically_pure_conductivity_W_per_m_K": 4.9, "conductivity_in_100_nm_grains_W_per_m_K": 3.2, "conductivity_by_axis_within_one_100_nm_grain_W_per_m_K": {"a": 3.2, "b": 3.2, "c": 3.1}, "frequency_below_which_heat_is_carried_in_100_nm_grains_cm-1": {"50%": 75, "90%": 216}, "percent_of_heat_by_the_lowest_three_branches_in_100_nm_grains": 83, "lattice_thermal_diffusivity_mm2_per_s": 1.5, "isochoric_heat_capacity_MJ_per_m3_K": 3.34, "heat_carriers": {"median_free_path_nm": 51, "median_speed_km_per_s": 3.6, "median_lifetime_ps": 11, "percent_of_heat_capacity_that_carries_half_the_heat": 0.36}, "frequency_below_which_heat_is_carried_cm-1": {"50%": 63, "90%": 135}, "percent_of_heat_by_frequency_cm-1": {"0 to 50": 36, "50 to 75": 29, "75 to 100": 17, "100 to 125": 6, "125 to 150": 3, "150 to 175": 2, "175 to 200": 0, "200 to 225": 0, "225 to 250": 1, "over 250": 5}, "percent_of_heat_by_branch": {"1": 26, "2": 32, "3": 31, "4": 2, "5": 1, "6": 1, "7 to 30": 6}, "modes_that_carry_the_most_heat": [{"branch": 3, "at": "q = (1/11, 0, 0)", "equivalent_wavevectors": 6, "frequency_cm-1": 48, "speed_km_per_s": 7.1, "lifetime_ps": 31, "percent_of_heat": 11.1}, {"branch": 2, "at": "q = (1/11, 0, 0)", "equivalent_wavevectors": 6, "frequency_cm-1": 27, "speed_km_per_s": 4.0, "lifetime_ps": 42, "percent_of_heat": 4.8}, {"branch": 1, "at": "q = (1/11, 0, 0)", "equivalent_wavevectors": 6, "frequency_cm-1": 25, "speed_km_per_s": 3.8, "lifetime_ps": 40, "percent_of_heat": 4.1}, {"branch": 3, "at": "q = (0, 0, 1/3)", "equivalent_wavevectors": 2, "frequency_cm-1": 51, "speed_km_per_s": 6.2, "lifetime_ps": 32, "percent_of_heat": 4.1}, {"branch": 1, "at": "q = (0, 1/11, 1/3)", "equivalent_wavevectors": 6, "frequency_cm-1": 38, "speed_km_per_s": 3.6, "lifetime_ps": 36, "percent_of_heat": 3.5}, {"branch": 3, "at": "q = (1/11, 0, 1/3)", "equivalent_wavevectors": 6, "frequency_cm-1": 69, "speed_km_per_s": 6.4, "lifetime_ps": 11, "percent_of_heat": 3.2}, {"branch": 1, "at": "q = (1/11, 0, 1/3)", "equivalent_wavevectors": 6, "frequency_cm-1": 38, "speed_km_per_s": 3.5, "lifetime_ps": 30, "percent_of_heat": 2.8}, {"branch": 2, "at": "q = (0, 1/11, 1/3)", "equivalent_wavevectors": 6, "frequency_cm-1": 40, "speed_km_per_s": 3.9, "lifetime_ps": 23, "percent_of_heat": 2.5}], "heat_capacity_weighted_anharmonic_linewidth_percent_of_frequency": 2.9, "cubic_forces_at_classical_thermal_displacements_percent_of_harmonic": 20, "four_phonon_percent_of_heat_carrying_phonons_scattering": 8, "tunnelling_percent_of_conductivity": 8}, "structure": {"cell": {"a": 5.349, "c": 13.913}, "sites": [["Sr", "3a", 0, 0, 0], ["Cr", "3a", 0, 0, 0.2347], ["Cr", "3a", 0, 0, 0.7384], ["Sn", "3a", 0, 0, 0.5318], ["O", "9b", 0.0336, 0.3331, 0.8151], ["O", "9b", 0.1134, 0.7613, 0.3072]], "relaxed_in": "r²SCAN+U (U = 1 eV on Cr)", "starting_structure": "a calculated one from the Alexandria database"}, "ground_state": {"method": "r²SCAN+U", "program": "dft", "energy_above_hull_meV_per_atom": 97, "magnetic_order": "antiferromagnetic"}, "notes_on_the_results": {"notes": ["The conductivity would be 10% higher without four-phonon scattering, and unchanged in the relaxation-time approximation.", "Our own correction for the longest sound waves, which phono3py's mesh samples poorly, gives 16% of the conductivity.", "The grains' walls are taken to scatter every phonon. The conductivity in grains includes 0.39 W/(m K) of tunnelling, which was calculated again with the walls' scattering added to the modes' widths. The values by axis within one grain include tunnelling.", "Tunnelling isn't calculated again for the mean values without four-phonon scattering and with one isotope of each element, but is held at 0.39 W/(m K).", "By the fitted force constants, the lowest optical mode at Γ is 129 cm⁻¹, moving the atoms mostly along c, with 76% of its kinetic energy on Sr and 12% on Sn; and the lowest mode of the waves that double the cell, at q = (0, 1/2, 1), is 95 cm⁻¹, moving the atoms mostly along c, with 81% of its kinetic energy on Sr. A mode can be low because its atoms are heavy, so these shares needn't show which atom is held most loosely.", "A separate calculation of its harmonic spectrum, by frozen waves, found no imaginary mode at its own wavevectors."]}, "run_times": {"this_property": ["Drawing of randomly displaced supercells: 2 s on 4 vCPUs (AMD EPYC).", "r²SCAN+U single point, 74 runs (spin-polarised): from 13 s (60 atoms, 6 k-points) to 59 s (100 atoms, 2×2×2 k-mesh) on 16 vCPUs (AMD EPYC), summing to 33 min.", "PBEsol+U single point (20 atoms, 49 k-points, spin-polarised): 13 s on 4 vCPUs (AMD EPYC).", "PBEsol+U single point (20 atoms, 196 k-points, spin-polarised): 12 s on 16 vCPUs (AMD EPYC).", "PBEsol+U relaxation (20 atoms, 49 k-points, spin-polarised, 6 steps): 13 s on 16 vCPUs (AMD EPYC).", "PBEsol+U single point with band energies, 2 runs (20 atoms, 196 k-points, spin-polarised): 15 s (bands at 10 k-points) and 22 s (bands at 47 k-points) on 16 vCPUs (AMD EPYC).", "PBEsol+U DFPT permittivity and Born charges with their ground state (20 atoms, 64 k-points, further k-points of its own for the field's response, spin-polarised): 50 s on 16 vCPUs (AMD EPYC).", "phono3py and FourPhonon, phonon Boltzmann transport with three-phonon scattering and randomly sampled four-phonon processes, after a fit of force constants to given forces (10 atoms, 1,089 three-phonon q-points): 5.8 min on 16 vCPUs (AMD EPYC).", "Together these used 11 vCPU-hours."]}}